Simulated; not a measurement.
{"formula": "NbN", "space_group": "P6_3/mmc", "property": "electric field gradients and quadrupole couplings", "method": {"name": "r²SCAN", "program": "dft", "known_error": "In our tests on 74 crystals, 83 quadrupole couplings of various elements lay typically 10% from the measured ones, and within 25% four times in five, though small ones can be far off."}, "notes": ["The gradients are for atoms at rest. Vzz is the tensor's principal value of largest size. A coupling is the size of eQVzz/h, for the isotope's tabulated quadrupole moment Q (Stone, IAEA, INDC(NDS)-0833, 2021). A site's number counts its element's sites in the structure's order.", "The remaining notes are on the crystal's structure and ground state.", "A crystal with this formula and space group has been made, but this one began from another, predicted structure, and needn't have the same arrangement of atoms."], "caution": "Some of these results are doubtful; see the notes after them.", "values": {"sites": {"Nb": {"Vzz_1e21_V_per_m2": 1.75, "asymmetry": 0.0, "Vzz_axis": "along c", "isotope": "93Nb", "quadrupole_coupling_size_MHz": 13.6, "highest_NQR_line_MHz": 2.26}, "N1": {"Vzz_1e21_V_per_m2": -0.85, "asymmetry": 0.0, "isotope": "14N", "quadrupole_coupling_size_MHz": 0.418, "highest_NQR_line_MHz": 0.314}, "N2": {"Vzz_1e21_V_per_m2": -0.2, "asymmetry": 0.0, "isotope": "14N", "quadrupole_coupling_size_MHz": 0.098, "highest_NQR_line_MHz": 0.073}}}, "structure": {"cell": {"a": 2.964, "c": 11.308}, "sites": [["Nb", "4f", "1/3", "2/3", 0.1236], ["N", "2a", 0, 0, 0], ["N", "2b", 0, 0, 0.25]], "relaxed_in": "r²SCAN", "starting_structure": "a calculated one from the Open Quantum Materials Database"}, "ground_state": {"method": "r²SCAN", "program": "dft", "energy_above_hull_meV_per_atom": 0, "magnetic_order": "none"}, "notes_on_the_results": {"notes": ["By Löwdin's projections, Nb's d orbitals hold 3.90 electrons, and dxy + dx²−y² − (dxz + dyz)/2 − dz² is +0.17, with z along the axis of Vzz. These counts move charge from anions to cations, so they compare only between sites with like neighbours, and to about 0.03 electron. A positive imbalance makes Vzz more positive, but uneven p orbitals, which aren't counted, often outweigh it.", "At N1 and N2, a coarser mesh of k-points may change the gradient by up to a quarter, or by 0.04 × 10²¹ V/m² where it is small."]}, "run_times": {"this_property": ["r²SCAN single point with electric field gradients (8 atoms, 5,832 k-points): 6 s on 16 vCPUs (AMD EPYC).", "r²SCAN single point with electric field gradients (8 atoms, 2,646 k-points): 32 s on 4 vCPUs (Intel Xeon).", "r²SCAN single point (8 atoms, 1,445 k-points): 15 s on 4 vCPUs (Intel Xeon).", "Together these used 4.7 vCPU-minutes."]}}